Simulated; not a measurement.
{"formula": "LiSiH6I", "space_group": "P1", "property": "relaxed structure and formation energy", "method": {"name": "r²SCAN+rVV10", "program": "dft", "known_error": "On layered crystals in our tests, it missed measured formation enthalpies by 0.08 eV per atom and volumes by 1.9% on average. Its competing phases and elements may have used any of our builds. Put on one zero, their energies agreed within 0.13 meV per atom in nine of ten, but about one magnetic run in fifty ended in another state."}, "notes": ["The values with spin–orbit coupling rest on a further run, with no atom moved. All the others leave it out.", "The hull is built from a list of measured and predicted phases of these elements, in the same method. Most of those were relaxed by a learned potential and then loosely by DFT, which in a few left the potential's cell as it was.", "The formation energy leaves out zero-point energy, which matters with so much hydrogen.", "A label such as H1 counts that element's sites, in the structure's order.", "Our list of phases has no other structure of this formula, so none was compared.", "The gap in r²SCAN+rVV10 is typically 20 to 30% too narrow, by our tests.", "With spin–orbit coupling a gap in r²SCAN+rVV10 is usually too narrow, so it needn't be nearer the real one than the gap without."], "structure": {"cell": {"a": 4.624, "b": 4.59, "c": 8.011, "alpha": 89.42, "beta": 93.99, "gamma": 118.85}, "sites": [["Li", "1a", 0, 0, 0], ["Si", "1a", 0.499, 0.3426, 0.4677], ["H", "1a", 0.0348, 0.947, 0.7421], ["H", "1a", 0.1793, 0.0678, 0.3962], ["H", "1a", 0.4644, 0.6437, 0.4932], ["H", "1a", 0.5841, 0.2441, 0.6338], ["H", "1a", 0.7659, 0.4118, 0.3561], ["H", "1a", 0.8879, 0.9753, 0.7351], ["I", "1a", 0.3457, 0.6682, 0.0403]], "relaxed_in": "r²SCAN+rVV10", "before_relaxation": {"source": "a calculated one from the Alexandria database", "space_group": "P1", "cell": {"a": 4.587, "b": 4.643, "c": 7.762, "alpha": 93.48, "beta": 91.43, "gamma": 117.61}, "sites": [["Li", "1a", 0, 0, 0], ["Si", "1a", 0.4692, 0.3452, 0.4566], ["H", "1a", 0.0334, 0.9496, 0.7294], ["H", "1a", 0.1593, 0.0789, 0.3699], ["H", "1a", 0.4186, 0.6341, 0.5039], ["H", "1a", 0.5475, 0.2296, 0.6188], ["H", "1a", 0.7483, 0.4326, 0.3419], ["H", "1a", 0.8564, 0.9188, 0.7326], ["I", "1a", 0.3418, 0.6613, 0.0289]]}}, "values": {"formation_energy_eV_per_atom": -0.283, "energy_above_hull_meV_per_atom": 24, "cohesive_energy_eV_per_atom": 2.72, "band_gap_eV": 5.21, "gap_is_direct": false, "least_direct_gap_eV": 5.24, "density_g_per_cm3": 1.88, "volume_Å3_per_atom": 16.5, "magnetic_order": "none", "formation_energy_with_spin_orbit_eV_per_atom": -0.279, "band_gap_with_spin_orbit_eV": 4.95, "least_direct_gap_with_spin_orbit_eV": 5.12, "dimensions_of_bonding": 2, "is_polar": true, "nearest_neighbours_Å": {"H–H": 0.75, "Si–H": 1.48, "Li–H": 2.11, "Li–I": 2.69}, "neighbours": {"Li": "2 H at 2.11 and 2.14 Å (20° apart) and 3 I (2 at 2.69 and 1 at 2.70 Å)", "Si": "4 H (3 at 1.48 and 1 at 1.49 Å) [SiH₄ tetrahedron]", "H1 and H6": "1 H at 0.75 Å and 1 Li at 2.11 to 2.14 Å", "H2, H3, H4 and H5": "1 Si at 1.48 to 1.49 Å", "I": "3 Li (2 at 2.69 and 1 at 2.70 Å)"}, "lowest_mixture_of_other_formulas": [{"formula": "H2", "space_group": "I4/mmm", "share_of_atoms": 0.667, "formation_energy_eV_per_atom": -0.004, "structure_is_from": "the Materials Project"}, {"formula": "LiI", "space_group": "Fm-3m", "share_of_atoms": 0.222, "formation_energy_eV_per_atom": -1.365, "structure_is_from": "the Materials Project"}, {"formula": "Si", "share_of_atoms": 0.111}], "energy_above_that_mixture_meV_per_atom": 24}, "notes_on_the_results": {"notes": ["DFT reaches this structure both by itself and after a learned potential has taken the relaxation's first steps. No distortion of lower symmetry was looked for, except any that an order of spins or orbitals brings, so the crystal may be unstable against one.", "Through its 2 H and 3 I, Li shares corners with 6 Li (Li–I–Li 117 to 121°). Through its 4 H, Si shares no corner.", "The strongest bonds, judged by their lengths, form layers and separate SiH₄ groups, and the shortest contact between those is H–H at 2.38 Å. Between atoms other than H it is Si–I at 3.88 Å.", "The formation energy is relative to bcc Li, diamond Si, H₂ molecules and solid I₂.", "No moments survive from a start with parallel spins.", "The band gap is indirect, from the zone-boundary point k = (0.5, 0, 0) to the zone-boundary point k = (−0.5, 0.5, 0.5). The least direct gap lies at the zone-boundary point k = (−0.5, 0.5, 0.5). Here k is in the reciprocal axes of the conventional cell."]}, "run_times": {"relaxation_and_ground_state": ["The learned potential PET-MAD, first guess at the structure, which DFT may not use (9 atoms): 10 s on 4 vCPUs (AMD EPYC).", "r²SCAN+rVV10 single point (9 atoms, 75 k-points, spin-polarised): 3 s on 16 vCPUs (AMD EPYC).", "r²SCAN+rVV10 single point, 2 runs (9 atoms): 9 s (60 k-points) and 16 s (75 k-points, spin-polarised) on 4 vCPUs (Intel Xeon).", "r²SCAN+rVV10 relaxation, 3 runs (9 atoms): from 9 s (256 k-points, 2 steps) to 46 s (75 k-points, 14 steps) on 16 vCPUs (Intel Xeon), summing to 69 s.", "r²SCAN+rVV10 single point with band energies (9 atoms, 75 k-points, bands at 259 k-points): 13 s on 16 vCPUs (Intel Xeon).", "r²SCAN+rVV10 single point with band energies, 2 runs (9 atoms, 75 k-points): 8 s (bands at 15 k-points) and 24 s (bands at 54 k-points) on 4 vCPUs (Intel Xeon).", "r²SCAN+rVV10+SOC single point with band energies, 2 runs (9 atoms, 60 k-points): 14 s (bands at 13 k-points) and 21 s (with a search for the band edges over many further k-points) on 16 vCPUs (Intel Xeon).", "Together these used 36 vCPU-minutes."]}}